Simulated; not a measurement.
{"formula": "Cu3Ag", "space_group": "C2/m", "property": "Bader charges", "method": {"name": "r²SCAN, with Bader's analysis of the density", "program": "our DFT code", "known_error": "In our tests on over 100 crystals, our DFT code's and VASP's mean charges of an element differed by 0.01 e in the median, and by about 0.3 e at most, in perchlorates, where our DFT code's match a calculation with all the electrons."}, "notes": ["A Bader charge is not an oxidation state: in a salt it's usually smaller, and in an alloy it also counts how the atoms share the space.", "Our own script averages the atoms' charges, and gives any maximum of the density on a bond between two like atoms of a non-metal or metalloid to those atoms.", "Electrons between the atoms, as in an electride, count as an atom's unless the density has a maximum there."], "caution": "The crystal's structure or ground state is in some doubt; see the notes after the results.", "structure": {"cell": {"a": 10.943, "b": 2.701, "c": 8.903, "beta": 128.02}, "sites": [["Cu", "4i", 0.0657, 0, 0.1763], ["Cu", "4i", 0.2057, 0, 0.5751], ["Cu", "4i", 0.3193, 0, 0.945], ["Ag", "4i", 0.4412, 0, 0.3108]], "relaxed_in": "r²SCAN", "starting_structure": "a calculated one from the Open Quantum Materials Database"}, "values": {"mean_charges_e": {"Cu": 0.04, "Ag": -0.11}, "mean_basin_volumes_Å3": {"Cu": 12.0, "Ag": 15.7}}, "ground_state": {"method": "r²SCAN", "program": "our DFT code", "energy_above_hull_meV_per_atom": 88, "magnetic_order": "none"}, "notes_on_the_results": {"notes": ["The remaining notes are on the crystal's structure and ground state.", "Another structure of this formula, one from OQMD in space group P4/nmm, lies 31 meV per atom below the crystal."]}, "run_times": {"this_property": ["Our DFT code, r²SCAN single point with Bader charges (8 atoms, 864 k-points): 15 s on 16 vCPUs (AMD EPYC)."]}}